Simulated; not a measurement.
{"formula": "Ba3Cu2O4F2", "space_group": "I4/mmm", "property": "Bader charges", "method": {"name": "r²SCAN+U (U = 3 eV on Cu), with Bader's analysis of the density", "program": "our DFT code", "known_error": "In our tests on over 100 crystals, our DFT code's and VASP's mean charges of an element differed by 0.01 e in the median, and by about 0.3 e at most, in perchlorates, where our DFT code's match a calculation with all the electrons."}, "notes": ["Sites are numbered by element in the order of the structure's list, and are given only where an element's atoms differ by 0.05 e or more.", "A Bader charge is not an oxidation state: in a salt it's usually smaller, and in an alloy it also counts how the atoms share the space.", "Our own script averages the atoms' charges, and gives any maximum of the density on a bond between two like atoms of a non-metal or metalloid to those atoms.", "The remaining notes are on the crystal's structure and ground state.", "In our tests on ten oxides and oxychlorides of divalent Cu, the gap in r²SCAN with a U missed measured ones by 0.4 eV on average, and was from 1.0 too narrow to 0.4 too wide.", "r²SCAN+U can choose the wrong magnetic order, or give one to a crystal that really has none."], "structure": {"cell": {"a": 3.957, "c": 22.039}, "sites": [["Ba", "2a", 0, 0, 0], ["Ba", "4e", 0, 0, 0.1704], ["Cu", "4e", 0, 0, 0.4129], ["O", "8g", 0, 0.5, 0.0873], ["F", "4e", 0, 0, 0.2948]], "relaxed_in": "r²SCAN+U (U = 3 eV on Cu)", "starting_structure": "a calculated one from the Alexandria database"}, "values": {"mean_charges_e": {"Ba": 1.58, "Cu": 1.05, "O": -1.28, "F": -0.87}, "charges_of_unlike_sites_e": {"Ba1": 1.53, "Ba2": 1.6}, "mean_basin_volumes_Å3": {"Ba": 22.9, "Cu": 11.2, "O": 12.3, "F": 16.0}}, "ground_state": {"method": "r²SCAN+U", "program": "our DFT code", "energy_above_hull_meV_per_atom": 20, "magnetic_order": "antiferromagnetic"}, "run_times": {"this_property": ["Our DFT code, r²SCAN+U single point with Bader charges (22 atoms, 128 k-points, spin-polarised): 2.6 min on 16 vCPUs (AMD EPYC)."]}}